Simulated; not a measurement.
{"formula": "NaBaFe4As4", "space_group": "Cmmm", "property": "Bader charges", "method": {"name": "r²SCAN, with Bader's analysis of the density", "program": "our DFT code", "known_error": "In our tests on over 100 crystals, our DFT code's and VASP's mean charges of an element differed by 0.01 e in the median, and by about 0.3 e at most, in perchlorates, where our DFT code's match a calculation with all the electrons."}, "notes": ["A Bader charge is not an oxidation state: in a salt it's usually smaller, and in an alloy it also counts how the atoms share the space.", "Our own script averages the atoms' charges, and gives any maximum of the density on a bond between two like atoms of a non-metal or metalloid to those atoms.", "Electrons between the atoms, as in an electride, count as an atom's unless the density has a maximum there.", "The remaining notes are on the crystal's structure and ground state.", "In square sheets of Fe in tetrahedra, r²SCAN gives moments that are too large, and often a gap. Real crystals with such sheets are mostly metals, with smaller moments or, as in FeSe and LiFeAs, no magnetic order.", "r²SCAN can give a metal moments that are too large, or that the real one lacks, and can choose the wrong order."], "values": {"mean_charges_e": {"Na": 0.86, "Ba": 1.35, "Fe": 0.53, "As": -1.08}, "mean_basin_volumes_Å3": {"Na": 10.8, "Ba": 26.6, "Fe": 13.2, "As": 29.1}}, "structure": {"cell": {"a": 5.694, "b": 13.47, "c": 5.379}, "sites": [["Na", "2a", 0, 0, 0], ["Ba", "2c", 0.5, 0, 0.5], ["Fe", "8m", 0.25, 0.25, 0.2636], ["As", "4i", 0, 0.3526, 0], ["As", "4j", 0, 0.138, 0.5]], "relaxed_in": "r²SCAN", "starting_structure": "a calculated one from the Materials Project"}, "ground_state": {"method": "r²SCAN", "program": "our DFT code", "energy_above_hull_meV_per_atom": 0, "magnetic_order": "antiferromagnetic"}, "run_times": {"this_property": ["Our DFT code, r²SCAN single point with Bader charges (20 atoms, 320 k-points, spin-polarised): 39 s on 16 vCPUs (AMD EPYC)."]}}